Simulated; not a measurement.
{"formula": "Sr3DyRhO6", "space_group": "R-3c", "property": "band gap under pressure", "method": {"name": "r²SCAN, from cells of slightly less and more volume with the shape and atoms relaxed, at 0 K", "program": "our DFT code", "known_error": "In our tests of r²SCAN on nine mostly stiff crystals without moments, the gap's dE/d ln V was on average 1.0 eV from the measured one and its dE/dP 7 meV per GPa, though a soft crystal's error per GPa can be many times that; none of those tests used our PAW files with 4f in the core."}, "notes": ["With 4f held in the core, the band edges are those of the other electrons, and the real crystal may have a 4f level between them.", "The remaining notes are on the crystal's structure and ground state.", "Dy is calculated as trivalent, with its 4f electrons held in the core, so their moment and levels are left out. Its PAW file is pslibrary's, regenerated with an added f projector that was set by agreement with VASP.", "The gap in r²SCAN is usually too narrow, but the 4f levels that are left out, above all Pr's and Tb's, can really lie inside a wide gap, and make the real one narrower still."], "structure": {"cell": {"a": 9.777, "c": 11.318}, "sites": [["Sr", "18e", 0.3695, 0, 0.25], ["Dy", "6a", 0, 0, 0.25], ["Rh", "6b", 0, 0, 0], ["O", "36f", 0.0224, 0.1789, 0.3876]], "relaxed_in": "r²SCAN", "starting_structure": "a calculated one from the Materials Project"}, "values": {"gap_slope_with_pressure_meV_per_GPa": 14.4, "gap_slope_with_log_volume_eV": -1.7, "least_direct_gap_slope_with_log_volume_eV": -1.88, "hydrostatic_bulk_modulus_GPa": 118}, "ground_state": {"method": "r²SCAN", "program": "our DFT code", "energy_above_hull_meV_per_atom": 0, "band_gap_eV": 2.62, "magnetic_order_without_4f_moments": "none"}, "notes_on_the_results": {"notes": ["With 2% less and more volume (steps of 0.02 in ln V), and the shape and atoms relaxed, the pressure changes by +2.46 and −2.25 GPa, which is a bulk modulus of 118 GPa. Each 1% of volume changes a by 0.38% and c by 0.24%.", "The r²SCAN gap changes by +33 meV when squeezed and by −34 meV when stretched, so dE/d ln V is −1.70 eV and dE/dP is 14.4 meV per GPa.", "The least direct gap changes by +37 meV when squeezed and by −38 meV when stretched, so its dE/d ln V is −1.88 eV and its dE/dP is 16.0 meV per GPa."]}, "run_times": {"this_property": ["Our DFT code, r²SCAN relaxation in a fixed cell, 5 runs (22 atoms, 128 k-points): from 10 s (1 step) to 19 s (4 steps) on 16 vCPUs (AMD EPYC), summing to 72 s.", "Our DFT code, r²SCAN single point with band energies, 3 runs (22 atoms, 32 k-points, bands at 26 k-points): 14 s each on 4 vCPUs (AMD EPYC), summing to 42 s.", "Together these used 22 vCPU-minutes."]}}